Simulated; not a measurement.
{"title": "N in place of C, by its depth in H-covered 4H-SiC(0001)", "sort": "surface segregation", "process": "epitaxy on 4H-SiC from the vapour, or its doping, pretreatment or contamination", "equation": "N (deep) + C (shallow) → N (shallow) + C (deep)", "surface": "H-covered 4H-SiC(0001): the face that ends in Si. Each dangling bond bears H.", "series": [{"series": "surface segregation, as the dopant changes (its sublattice: C sites; crystal: 4H-SiC; face: (0001); cover: H)", "what_changes": "the dopant", "here": "N"}, {"series": "surface segregation, as its sublattice changes (dopant: N; crystal: 4H-SiC; face: (0001); cover: H)", "what_changes": "its sublattice", "here": "C sites"}, {"series": "surface segregation, as the face changes (dopant: N; its sublattice: C sites; crystal: 4H-SiC; cover: H)", "what_changes": "the face", "here": "(0001)"}], "method": {"slab": "The slab has 10 atomic layers, and was built at the bulk's r²SCAN+rVV10 lattice constants. Its lowest two layers are held, as is the underside's ending of H. The top's reconstruction and cover were chosen, and weren't tested against others. The dopant was relaxed from the lattice's sites, and from those with four neighbours in the lattice also with one bond stretched. No other form, such as an interstitial, was searched for. For this record DFT relaxed all but the 36 held atoms of the slab's 144 (Si₆₀C₅₉H₂₄N), in a periodic cell of 10.65 by 10.65 Å at 120° (0.98 nm²) that is 25 Å high.", "dft": "Plane-wave PAW DFT in our DFT code, with a cutoff of 510 eV (around which the plane waves fade out), a 2×2 mesh of k-points shifted from Γ by 0.5 and 0.5 of a step, Gaussian smearing of 0.02 eV and a dipole correction. Structures were converged on r²SCAN+rVV10's own forces, to 0.03 eV/Å unless a doubt says otherwise, by our optimiser, in which a learned potential only chooses the next point. Each energy is then a single point with a search for lower electronic states, magnetic ones included. The values in HSE06-D3(BJ), rev-vdW-DF2 and RPBE are such single points on r²SCAN+rVV10's structures, and not those methods' own minima or saddles. RPBE has no dispersion term, so can put a state that dispersion binds, as it does a large adsorbed molecule, far too high.", "search": "Each slab was relaxed by DFT from the built lattice, with no search for rebuilt forms, so a lower form may exist.", "warnings": "The optimiser's points go through the program's interface for dynamics, which can warn of a trajectory's energy whenever the search jumps to an unrelated structure. A real change of electronic state at a given structure shows against its single point, and is then listed as a doubt."}, "known_errors": ["This sort of step missed our check against measurements. Against 6 measured segregation enthalpies on Si(001) and Ge(001), r²SCAN+rVV10 was off by 0.29 eV on average (53% of their mean size), and too low in 4. On the same structures the error was 0.30 eV (53%) in HSE06-D3(BJ), 0.26 eV (47%) in rev-vdW-DF2, 0.28 eV (51%) in RPBE. Of 9 differences over 0.3 eV between those cases, r²SCAN+rVV10 had the right sign in 8, and was off by 0.39 eV (72%) on average. The references are all one laboratory's, from growth that may not have reached equilibrium, and no compound was checked.", "On our structures, mostly of non-metals, VASP's single points repeated 133 of r²SCAN+rVV10's barriers to 0.008 eV on average (1% of their mean size), and 159 reaction energies to 0.012 eV (1%). A finer k-mesh moved such values by under 0.01 eV on average (under 1%), and by 0.17 eV at most.", "Segregation energies can depend more on the k-mesh than that average, where the dopant gives a carrier. A dopant can also give its carrier to the surface's own states, and its energy then needn't have levelled off by the deep reference's layer.", "Energies are electronic ones, extrapolated to no smearing, with no zero-point, thermal or entropy terms and no spin–orbit coupling. They hold for this slab and coverage, and the slab's size wasn't varied for this case."], "values": [{"quantity": "segregation energy to the second atomic layer", "definition": "The neutral slab's energy with the N atom there, less that with it in the sixth atomic layer, so it's negative where the shallower site is favoured. There is one N atom to 98 Å² of the face, so neither state is the dilute bulk's. The polytype's hexagonal and cubic sites alternate with depth, so a value may include their difference.", "eV": {"r²SCAN+rVV10": -0.08, "HSE06-D3(BJ)": -0.07, "rev-vdW-DF2": -0.06, "RPBE": -0.07}, "agreement": "The slab's 3 methods with dispersion agree on the sign, and span 0.02 eV. RPBE, without dispersion, has the same sign as r²SCAN+rVV10."}, {"quantity": "segregation energy to the fourth atomic layer", "definition": "As for the value before, at this site.", "eV": {"r²SCAN+rVV10": 0.08, "HSE06-D3(BJ)": 0.07, "rev-vdW-DF2": 0.09, "RPBE": 0.07}, "agreement": "The slab's 3 methods with dispersion agree on the sign, and span 0.02 eV. RPBE, without dispersion, has the same sign as r²SCAN+rVV10."}], "notes": ["In HSE06-D3(BJ) the total moment of 3 of the states doesn't fit the number of electrons, since levels are partly filled over the k-points. A state with a gap may lie lower in that method."], "states": {"about": "All of these are r²SCAN+rVV10's, unless a key names another method. An atom's number is its place in the cell, and a bonded neighbour is any atom within about 1.3 times the sum of the covalent radii, which at a saddle can be a mere contact. Atoms' moments are Hirshfeld's. A slab's gap and edges are those of the whole thin slab at its k-points, surface states and underside included, so they aren't the material's own. Those points omit Γ, so they can overstate even the slab's gap, and serve only to compare states. The dipole is the whole cell's, and is positive where its positive end is on top.", "each": [{"state": "N in the second atomic layer", "formula": "Si₆₀C₅₉H₂₄N", "forms_relaxed_by_dft": 2, "bonded_neighbours_Å": {"N15": "Si27 1.88, Si5 1.90, Si3 1.90, Si1 1.90"}, "bader_charges_e": {"N15": -2.4}, "gap_eV": {"r²SCAN+rVV10": 0.0, "HSE06-D3(BJ)": 0.0}, "dipole_e_Å": -0.95, "positions_Å": "Si1 1.77 0.00 17.74; Si3 -0.89 1.53 17.74; Si5 1.78 3.08 17.73; N15 0.89 1.54 17.08; Si27 0.89 1.54 15.20"}, {"state": "N in the fourth atomic layer", "formula": "Si₆₀C₅₉H₂₄N", "forms_relaxed_by_dft": 2, "bonded_neighbours_Å": {"N39": "Si30 1.91, Si51 1.91, Si25 1.91, Si27 1.91"}, "bader_charges_e": {"N39": -2.38}, "moments_muB": {"cell": 0.0}, "gap_eV": {"r²SCAN+rVV10": 0.0, "HSE06-D3(BJ)": 0.0}, "dipole_e_Å": -1.0, "positions_Å": "Si25 3.57 -0.02 15.25; Si27 0.87 1.54 15.25; Si30 3.57 3.10 15.25; N39 2.67 1.55 14.62; Si51 2.66 1.54 12.70"}, {"state": "N in the sixth atomic layer", "formula": "Si₆₀C₅₉H₂₄N", "forms_relaxed_by_dft": 2, "bonded_neighbours_Å": {"N63": "Si75 1.90, Si53 1.92, Si51 1.92, Si49 1.92"}, "bader_charges_e": {"N63": -2.38}, "gap_eV": {"r²SCAN+rVV10": 0.0, "HSE06-D3(BJ)": 0.0}, "dipole_e_Å": -1.06, "positions_Å": "Si49 -0.02 -0.03 12.74; Si51 2.69 1.55 12.75; Si53 -0.01 3.10 12.75; N63 0.89 1.54 12.10; Si75 0.88 1.53 10.20"}]}, "run_times": ["r²SCAN+rVV10 relaxation in our DFT code, with the learned potential PET-MAD choosing the steps, 6 runs (144 atoms): 146 to 409 s each on 16 vCPUs (AMD EPYC).", "r²SCAN+rVV10 single point in our DFT code, with a search for lower electronic states, 6 runs (144 atoms): 109 to 187 s each on 16 vCPUs (AMD EPYC).", "rev-vdW-DF2 single point in our DFT code, with a search for lower electronic states, 3 runs (144 atoms): 60 to 136 s each on 16 vCPUs (AMD EPYC).", "RPBE single point in our DFT code, with a search for lower electronic states, 3 runs (144 atoms): 50 to 130 s each on 16 vCPUs (AMD EPYC, Intel Xeon).", "HSE06-D3(BJ) single point in our DFT code, with a search for lower electronic states, 3 runs (144 atoms): 16 to 18 s each on one H200."]}